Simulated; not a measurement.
{"formula": "Dy5Tl3", "space_group": "I4/mcm", "property": "plasma frequency and Fermi velocity", "method": {"name": "r²SCAN", "program": "Our DFT code and BoltzTraP2 26.3.1", "known_error": "In our tests on 28 metals, its plasma frequencies missed the measured ones by 13% in the median and were mostly too high, most of all in the magnets Fe and FeSn, at 1.7 and 2.6 times the measured."}, "notes": ["BoltzTraP2 interpolated the bands from 851 irreducible k-points. The sums over the Fermi surface are at 300 K, without spin–orbit coupling. The plasma frequency is Drude's, unscreened. All electrons are taken to have one mean free path λ, which isn't calculated. Correlations that make electrons heavier are left out.", "The remaining notes are on the crystal's structure and ground state.", "Dy is calculated as trivalent, with its 4f electrons held in the core, so their moment and levels are left out. Its PAW file is pslibrary's, regenerated with an added f projector that was set by agreement with VASP.", "The ground state's values with spin–orbit coupling are our DFT code's without it, plus the changes that VASP finds in r²SCAN, since our DFT code can't add it with our PAW files that hold 4f electrons in the core."], "structure": {"cell": {"a": 8.013, "c": 14.272}, "sites": [["Dy", "4c", 0, 0, 0], ["Dy", "16l", 0.1615, 0.6615, 0.1508], ["Tl", "4a", 0, 0, 0.25], ["Tl", "8h", 0.3656, 0.8656, 0]], "relaxed_in": "r²SCAN", "starting_structure": "a calculated one from the Materials Project"}, "values": {"plasma_frequency_eV": 1.27, "rms_fermi_velocity_1e5_m_per_s": 1.93, "resistivity_times_mean_free_path_1e-16_ohm_m2": 65.5, "lowest_plasma_frequency_eV": 1.19, "highest_plasma_frequency_eV": 1.42, "resistivity_times_mean_free_path_along_best_axis_1e-16_ohm_m2": 53.3, "resistivity_times_mean_free_path_along_worst_axis_1e-16_ohm_m2": 73.9}, "ground_state": {"method": "r²SCAN", "program": "our DFT code", "energy_above_hull_meV_per_atom": 31, "magnetic_order_without_4f_moments": "none"}, "notes_on_the_results": {"notes": ["The plasma frequency is 1.19 eV in the ab plane and 1.42 along c, with a root mean square of 1.27. On their own k-mesh, these sums have 0.48 states per eV and atom at the Fermi level.", "The resistivity times λ is 73.9 × 10⁻¹⁶ Ω m² in the ab plane and 53.3 along c, with a harmonic mean of 65.5.", "The remaining notes are on the crystal's structure and ground state.", "Another structure of this formula, one built by analogy with a form of Sc₅Ga₃, in space group P-1, lies 21 meV per atom below the crystal.", "Its lanthanide's own metal may have a lower magnetic order or stacking than we have counted, which could raise the energy above the hull slightly.", "In r²SCAN the crystal came out without moments, but a metal with much Dy can have a lower state with weak 5d moments, as the element has. Its formation energy, and any height above the hull, would then be slightly too high."]}, "run_times": {"this_property": ["Our DFT code, r²SCAN single point with band energies, 9 runs (16 atoms, 5×5×5 k-mesh): from 10 s (bands at 27 k-points) to 61 s (bands at 851 k-points) on 16 vCPUs (AMD EPYC), summing to 4.6 min.", "BoltzTraP2, band interpolation and Boltzmann transport, 5 runs (16 atoms, 12 bands): from 3 s (27 irreducible k-points) to 7 s (851 irreducible k-points) on 4 vCPUs (Intel Xeon), summing to 19 s.", "Together these used 75 vCPU-minutes."]}}